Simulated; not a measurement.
{"formula": "MgO", "space_group": "Fm-3m", "property": "point defect", "of": {"defect": "interstitial Mg"}, "method": {"name": "r²SCAN supercell at one k-point, searched from several starting structures in PBEsol, corrected for its size, and set against HSE06's band edges, with the energies of the states that are stable or nearly so from a larger supercell of 160 atoms", "program": "VASP 6.6.1, with our DFT code for the band edges and the permittivity, and pydefect 0.10.1 for the correction", "known_error": "This sort of defect wasn't checked systematically, but donors' levels deeper than 0.1 eV were 0.4 eV from measured ones on average, and anion vacancies' 0.6 eV; formation energies were 0.5 eV off for Schottky and Frenkel pairs, nearly all in halides, and a like calculation of neutral oxygen vacancies was 0.8 eV off; those tests had no larger supercell."}, "notes": ["Charges from +2 to 0 were calculated, in a supercell of 78 atoms whose images lie 9.9 Å apart. There, at one mean-value k-point, away from Γ, VASP relaxed three defect structures with PBEsol, and then, with r²SCAN, the best at each charge that the defect held. A relaxation stops, often at its first step in the second functional, once it is predicted to gain under 4 meV more in the first or 8 meV in the second, and that gain is counted. One that runs out of steps may have up to 50 meV left. The size correction (after Kumagai and Oba) uses a static permittivity of 9.8.", "The remaining notes are on the crystal's structure and ground state.", "The gap in r²SCAN is typically 20 to 30% too narrow, by our tests."], "caution": "Some of these results are doubtful; see the notes after them.", "structure": {"cell": {"a": 4.204}, "sites": [["Mg", "4a", 0, 0, 0], ["O", "4b", 0.5, 0.5, 0.5]], "relaxed_in": "r²SCAN", "starting_structure": "a measured one from the Crystallography Open Database"}, "values": {"host_band_gap_eV": 6.54, "stable_charges": [2, 1], "further_charges_may_be_stable": true, "transition_levels": [{"charges": "+2/+1", "above_valence_band_eV": null, "below_conduction_band_eV": null}], "formation_energy_with_fermi_level_at_valence_band_top_eV": {"+2": -0.87, "+1": null}, "formation_energy_with_fermi_level_in_mid_gap_eV": 5.67, "growth_for_these_energies": {"favours_the_defect": "most", "chemical_potentials_from_elements_at_0_K_eV": {"Mg": 0.0}, "in_equilibrium_with": ["elemental Mg"]}, "opposite_growth": {"chemical_potentials_from_elements_at_0_K_eV": {"Mg": -4.85}, "in_equilibrium_with": ["O₂ gas at 1000 K and 1 bar"], "adds_to_formation_energy_eV": 4.85}}, "ground_state": {"method": "r²SCAN", "program": "our DFT code", "energy_above_hull_meV_per_atom": 0, "magnetic_order": "none"}, "notes_on_the_results": {"notes": ["Aligned by the mean electrostatic potential, HSE06's valence-band top lies 0.84 eV below r²SCAN's, and its conduction-band bottom 0.04 eV above r²SCAN's, whose gap is 5.66 eV with the supercell's settings. Unless it is said below, a deep level stays put while those edges move, so its depth changes by that edge's shift.", "With r²SCAN, VASP also relaxed the states that are stable or nearly so in a larger supercell, of 160 atoms whose images lie 12.6 Å apart, and corrected them likewise. That changed their energies by −0.15 eV at +2 and −0.19 eV at 0. The results include those changes, while the structures and any other state's energy are the first cell's. Counting from the valence-band top, the first cell alone gave (+2/+1) not settled; (+1/0) not settled. A still larger cell might move the formation energy by up to as much again, either way.", "The level (+2/+1) isn't settled: at a charge of +1, the search for a trapped electron found only one that has at most a quarter of its orbital on any one atom, and whose depth this method can't give. Such a carrier can still be a small polaron that one atom shares with its neighbours. By r²SCAN or r²SCAN+rVV10, with the self-interaction taken out, most that we examined had over two thirds of their orbital on seven atoms. At a charge of 0 the electron has a wide orbital made of the band's own states, so that electron's energy is counted from the conduction-band bottom, and moves with it from r²SCAN to HSE06.", "At a charge of +2, it has 4 O at 1.84 Å. At a charge of 0, it has 4 O at 1.87 Å.", "No run was made at a negative charge, since the search stops where PBEsol shows no level of the defect's own for more electrons, so such a state isn't ruled out.", "These further numbers aren't settled. A state at a charge of +1 isn't counted, since a carrier might trap itself more deeply. If it is counted, then by r²SCAN's own states, at +2, +1 and 0, (+2/+1) lies 0.20 eV below the conduction-band bottom, and (+1/0) lies 0.13 eV below the conduction-band bottom. A carrier in a wide orbital is counted from its band edge there, and moves with it from r²SCAN to HSE06. The energy of an electron in a wide orbital depends on the cell. At its one k-point, the perfect crystal's lowest empty level lies 0.68 eV above the conduction-band bottom. At a charge of +1 the search for a trapped electron found one that is bound by 1.59 eV, but only 22% of it lies on its leading atom. The distortion that traps the electron costs 1.79 eV, so that its light would peak at 3.17 eV.", "Whether a charge more negative than +1 is stable isn't known, since that turns on an energy that this method can't give.", "These numbers aren't settled, and are only for information. With the Fermi level at the valence-band top, the formation energy came out at 5.46 eV or less at a charge of +1 and 11.88 eV at 0. A bound isn't a run's energy, but that of the next charge with a weakly bound carrier added.", "O₂ is taken as no richer than at 1000 K and 1 bar, and all else is at 0 K. With the Fermi level less than 0.43 eV above the valence-band top its energy is below zero, so it would form until it had pushed the Fermi level back.", "Only the nearest neighbours are listed, so longer bonds may be left out. HSE06 often makes so wide a gap too narrow, by a few tenths of an eV or, in the widest, by over 2 eV, so levels may lie further from one edge or both than is given, and one just inside the true gap may be missed. The edges' error also passes into the formation energies of charged states, and of those with a shallow or localised carrier.", "The remaining notes are on the crystal's structure and ground state.", "Learned potentials relaxed some other structures of this formula and put them higher, and DFT didn't calculate them, so one may still be lower."]}, "run_times": {"this_property": ["Our DFT code, r²SCAN single point (2 atoms, 8×8×8 k-mesh): 4 s on 4 vCPUs (Intel Xeon).", "Our DFT code, HSE06 single point (2 atoms, 7×7×7 k-mesh): 2 s on 16 vCPUs (Intel Xeon).", "Our DFT code, r²SCAN single point with band energies (2 atoms, 10×10×10 k-mesh, bands at 4 k-points): 6 s on 4 vCPUs (Intel Xeon).", "Our DFT code, r²SCAN DFPT Γ-point phonons, permittivity and Born charges with their ground state (2 atoms, 8×8×8 k-mesh, 8×8×8 k-mesh for the density and further k-points of its own for the field's response): 7 s on 4 vCPUs (Intel Xeon).", "pydefect, finite-size charge corrections, 8 runs: 2 to 3 s each on 4 vCPUs, summing to 17 s.", "Its runs, timed or not, include those on the perfect crystal, and any on an element, but not those behind its hull of competing phases."]}}